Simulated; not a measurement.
{"formula": "Cu2ZnSn0.375Ge0.625S4", "space_group": "I-4", "property": "random alloy", "of": {"alloy": "Cu2ZnSn1-xGexS4", "x": 0.625}, "method": {"name": "r²SCAN on a special quasirandom cell of 128 atoms, at 0 K and without the entropy of mixing; the gap is HSE06's without spin–orbit coupling, self-consistent on one k-point, plus what a dense mesh adds in the end members, and with degenerate band edges averaged", "program": "The DFT code, and icet 4.0 for the arrangement", "known_error": "In our tests on 80 compounds of Cu or Ag, HSE06 missed the measured gap by 0.35 eV on average, and was usually too narrow; in 15 alloys, mostly of tetrahedral semiconductors, its bowing was 0.2 eV off on average."}, "notes": ["In our tests two codes' mixing energies differed by up to 1.3 meV per atom, which here would be 0.04 eV in the interaction parameter.", "The distances are means over each shared site's 4 nearest atoms.", "The formation energy is relative to fcc Cu, hcp Zn, diamond Ge, grey Sn and orthorhombic S₈.", "Coordinates of k are in the reciprocal axes of the conventional cell."], "structure": {"cell": {"a": 5.346, "c": 10.643}, "sites": [["Cu", "2a", 0, 0, 0], ["Cu", "2c", 0, 0.5, 0.25], ["Zn", "2b", 0, 0, 0.5], [{"Sn": 0.375, "Ge": 0.625}, "2d", 0, 0.5, 0.75], ["S", "8g", 0.2518, 0.2555, 0.3752]], "relaxed_in": "r²SCAN", "starting_structure": "one between the relaxed Cu2ZnSnS4 and Cu2ZnGeS4, both begun in the structure of Cu2ZnSnS4, which is a measured one from the Crystallography Open Database"}, "values": {"band_gap_eV": 1.64, "band_gap_with_spin_orbit_eV": 1.63, "gap_type": "direct", "valence_top_at": "Γ", "conduction_bottom_at": "Γ", "gaps_to_the_conduction_edge_at_other_points_eV": {"zone-boundary point k = (0.5, 0.5, 0)": 1.91}, "bowing_at_this_x_eV": 0.19, "end_members_gaps_in_this_structure_eV": {"Cu2ZnSnS4": 1.31, "Cu2ZnGeS4": 1.91}, "mixing_energy_meV_per_atom": 2.7, "interaction_parameter_eV_per_shared_site": 0.092, "formation_energy_eV_per_atom": -0.566, "density_g_per_cm3": 4.48, "volume_Å3_per_atom": 19.01, "volume_above_vegards_law_percent": 0.0, "mean_nearest_neighbour_distances_Å": {"Sn–S": 2.43, "Ge–S": 2.26}}, "ground_state": {"method": "r²SCAN", "program": "dft", "energy_above_hull_meV_per_atom": 6}, "notes_on_the_results": {"notes": ["Among measured and predicted phases the hull is of Cu3GeS4 (I-42m), ZnS (F-43m), SnS (Pnma) and Cu3SnS4 (I-42m), and lies 3 meV per atom below the end members in this structure, from which the mixing energy is taken.", "The structure is the supercell's average, in Cu2ZnSnS4's symmetry, and the atoms lie up to 0.12 Å from its sites. A learned potential took the relaxation's first steps, and DFT finished it."]}, "run_times": {"this_property": ["r²SCAN single point, 4 runs (8 atoms): from 7 s (75 k-points, spin-polarised) to 12 s (245 k-points) on 4 vCPUs, summing to 35 s.", "r²SCAN relaxation (8 atoms, 128 k-points, 4 steps): 16 s on 4 vCPUs (Intel Xeon Platinum 8488C).", "r²SCAN single point with band energies, 2 runs (8 atoms, 128 k-points): 10 s (bands at 3 k-points) and 25 s (bands at 126 k-points) on 4 vCPUs (AMD EPYC).", "r²SCAN+SOC single point with band energies (8 atoms, 75 k-points, bands at 8 k-points): 20 s on 4 vCPUs (AMD EPYC).", "The learned potential PET-MAD, first guess at the structure, which DFT may not use (8 atoms): 12 s on 4 vCPUs (AMD EPYC).", "r²SCAN single point, 4 runs (8 atoms): from 11 s (75 k-points, spin-polarised) to 17 s (128 k-points) on 4 vCPUs (AMD EPYC), summing to 54 s.", "r²SCAN relaxation (8 atoms, 75 k-points, 5 steps): 10 s on 4 vCPUs (AMD EPYC).", "r²SCAN relaxation (128 atoms, 2×2×2 k-mesh, 4 steps): 2.5 min on 16 vCPUs (AMD EPYC).", "r²SCAN single point with band energies, 4 runs (8 atoms): from 6 s (75 k-points, bands at 3 k-points) to 15 s (75 k-points, bands at 80 k-points) on 4 vCPUs (AMD EPYC), summing to 35 s.", "r²SCAN single point with band energies (128 atoms, 1 k-point, bands at 2 k-points): 37 s on 16 vCPUs (AMD EPYC).", "The learned potential PET-MAD, relaxations of the shaken end members, with the choice of their supercell (128 atoms): 69 s on 4 vCPUs (AMD EPYC).", "HSE06 single point with band energies, 4 runs (8 atoms, bands at 2 k-points): from 15 s (16 k-points) to 22 s (5×5×5 k-mesh) on 16 vCPUs (AMD EPYC), summing to 73 s.", "icet and the learned potential PET-MAD, search for a special quasirandom structure, and its relaxation to start DFT from (128 atoms): 45 s on 4 vCPUs (AMD EPYC).", "r²SCAN+SOC single point with band energies, 2 runs (8 atoms, 16 k-points, bands at 2 k-points): 17 to 19 s each on 4 vCPUs (AMD EPYC).", "HSE06 single point with unfolded bands (128 atoms, 1 k-point, bands at 2 k-points): 35 min on 32 vCPUs (AMD EPYC).", "Together these used 20 vCPU-hours.", "Of these, the runs added for a random alloy's supercell (methods run: r²SCAN, a learned potential, HSE06, r²SCAN+SOC) used 20 vCPU-hours.", "A calculation may also rest on runs that weren't added for it.", "Its runs, timed or not, include those on its pure end members."]}}